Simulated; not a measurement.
{"formula": "MgAl2Te2Se2", "space_group": "C2", "property": "dielectric response", "method": {"name": "r²SCAN perturbation theory for the field, and r²SCAN+rVV10 finite displacements for the vibrations, at 0 K", "program": "dft", "known_error": "In our tests against measurements, in r²SCAN, electronic permittivities of main-group and closed-shell compounds were typically 4% too high (65 crystals), and static ones under 20 were 4% off (85, mostly measured at room temperature)."}, "notes": ["The indices and the reflectance, at normal incidence, hold well below the gap and above the vibrations, and the polarisability is by Clausius and Mossotti's relation. A single permittivity is a mean over directions, and the single index and the reflectance follow from the mean electronic permittivity. The principal indices are listed lowest first, and the birefringence is their spread.", "Tensors have x along a and y in the plane of a and b, and a Born tensor is that of the atom at its site's listed position, with a row for each direction of the field. An element's sites are numbered in the structure's order.", "The listed frequencies are harmonic, at Γ and transverse, with each degenerate set given once. Stability away from Γ wasn't calculated.", "The static permittivity is for a cell that keeps its shape, so it leaves out any part from a piezoelectric strain.", "The values leave out spin–orbit coupling.", "The remaining notes are on the crystal's structure and ground state.", "The gap in r²SCAN+rVV10 is typically 20 to 30% too narrow, by our tests.", "With spin–orbit coupling a gap in r²SCAN+rVV10 is usually too narrow, so it needn't be nearer the real one than the gap without."], "values": {"static_permittivity": 8.1, "electronic_permittivity": 5.69, "ionic_permittivity": 2.4, "refractive_index": 2.39, "principal_refractive_indices": [2.376, 2.389, 2.393], "birefringence": 0.017, "reflectance_below_the_gap": 0.168, "electronic_polarisability_Å3_per_formula_unit": 29.2, "static_permittivity_tensor": [[7.78, 0, -0.03], [0, 8.27, 0], [-0.03, 0, 8.25]], "electronic_permittivity_tensor": [[5.68, 0, -0.03], [0, 5.73, 0], [-0.03, 0, 5.67]], "born_charges_e": [{"site": "Mg", "mean": 2.04, "tensor": [[2.14, 0, -0.15], [0, 1.83, 0], [0.39, 0, 2.17]]}, {"site": "Al1", "mean": 2.47, "tensor": [[2.34, 0, 0.44], [0, 2.58, 0], [-0.6, 0, 2.48]]}, {"site": "Al2", "mean": 2.4, "tensor": [[2.32, 0, -0.29], [0, 2.6, 0], [0.35, 0, 2.28]]}, {"site": "Te", "mean": -1.53, "tensor": [[-1.2, 0.63, -0.15], [0.46, -1.57, 0.06], [-0.21, 0.07, -1.83]]}, {"site": "Se", "mean": -1.92, "tensor": [[-2.2, -0.21, 0.16], [-0.2, -1.94, 0.63], [0.15, 0.51, -1.64]]}], "infrared_active_frequencies_cm-1": [64, 79, 94, 102, 105, 115, 123, 157, 179, 237, 254, 268, 295, 304, 323, 343, 351, 361], "permittivity_that_each_adds": [0.03, 0.11, 0.0, 0.04, 0.03, 0.0, 0.06, 0.01, 0.0, 0.32, 0.22, 0.25, 0.43, 0.28, 0.2, 0.23, 0.09, 0.1], "other_optical_frequencies_cm-1": [], "highest_polar_longitudinal_frequency_cm-1": 379}, "structure": {"cell": {"a": 8.35, "b": 11.125, "c": 5.927, "beta": 133.2}, "sites": [["Mg", "2a", 0, 0, 0], ["Al", "2a", 0, 0.4936, 0], ["Al", "2b", 0, 0.7287, 0.5], ["Te", "4c", 0.2256, 0.3515, 0.4817], ["Se", "4c", 0.2258, 0.6212, 0.984]], "relaxed_in": "r²SCAN+rVV10", "starting_structure": "a calculated one from the Open Quantum Materials Database"}, "ground_state": {"method": "r²SCAN+rVV10", "program": "dft", "energy_above_hull_meV_per_atom": 14, "magnetic_order": "none"}, "notes_on_the_results": {"notes": ["Of the 2.40 that the ions add to the mean permittivity, 0.43 comes from the vibration at 295 cm⁻¹ (kinetic energy 75% Al and 17% Se), 0.32 from that at 237 cm⁻¹ (84% Mg and 11% Te) and 0.28 from that at 304 cm⁻¹ (85% Al and 11% Te). The lowest vibration that adds 0.1 or more is at 79 cm⁻¹ (62% Se and 28% Te), and adds 0.11. The polar vibrations' mean frequency, weighted by what each adds and taken over inverse squares, is 208 cm⁻¹. That leaves out those under 79 cm⁻¹, which together add only 0.03.", "The lowest optical vibration's kinetic energy is 63% Te and 24% Se, and the highest one's 86% Al and 13% Se."]}, "run_times": {"this_property": ["r²SCAN+rVV10 finite-difference Γ-point phonons with their ground state (7 atoms, 75 k-points): 55 s on 16 vCPUs (AMD EPYC).", "r²SCAN DFPT permittivity and Born charges with their ground state (7 atoms, 75 k-points, further k-points of its own for the field's response): 32 s on 16 vCPUs (AMD EPYC).", "Together these used 23 vCPU-minutes."]}}